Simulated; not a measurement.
{"formula": "CsHg", "space_group": "P-1", "property": "surface energy and work function", "of": {"face": "(1 0 0)", "termination": "Cs, with Cs at 0.48 Å and Hg at 0.87 Å beneath it as cut"}, "method": {"name": "r²SCAN on a slab", "program": "dft", "known_error": "In our r²SCAN tests, work functions were 0.2 eV too low on average and up to 0.7 (37 faces of 16 crystals), and five elements' mean surface energies within 21% of measurement; compounds' are untested."}, "notes": ["The surface stress is rough: in our test on one face of a metal, it went from 0.8 to 1.9 N/m with the mesh and the thickness.", "The cut breaks 10.8 Cs–Hg (3.92 to 4.63 Å) and 7.2 Cs–Cs (4.59 to 4.70 Å) bonds per nm², for the two new faces together.", "The slab is bare and stoichiometric. A learned potential (PET-OMat) chose its cut and starting positions, from which r²SCAN relaxed it. A reconstruction may have been missed, and no other thickness was tried.", "The values leave out spin–orbit coupling."], "caution": "Some of these results are doubtful; see the notes after them.", "structure": {"cell": {"a": 7.294, "b": 7.6, "c": 7.683, "alpha": 107.99, "beta": 103.9, "gamma": 91.89}, "sites": [["Cs", "2i", 0.1894, 0.2862, 0.1375], ["Cs", "2i", 0.2573, 0.8401, 0.5538], ["Hg", "2i", 0.3128, 0.3953, 0.7139], ["Hg", "2i", 0.3632, 0.743, 0.0545]], "relaxed_in": "r²SCAN", "starting_structure": "a calculated one from the Materials Project", "slab": {"atoms": 16, "thickness_A": 14.1, "surface_cell": {"a": 7.6, "b": 7.68, "gamma": 108.0}}}, "values": {"surface_energy_J_per_m2": 0.12, "work_function_eV": 1.86, "tensile_surface_stress_averaged_over_directions_N_per_m": 0.2, "outer_atoms_move_out_from_slab_middle_A": {"Cs": 0.07}}, "ground_state": {"method": "r²SCAN", "program": "dft", "energy_above_hull_meV_per_atom": 0, "magnetic_order": "none"}, "notes_on_the_results": {"notes": ["The surface energy is so low that long-range dispersion forces, which r²SCAN lacks, may add much to it.", "The atoms of so soft a crystal can stay where the learned potential left them, with forces under the limit, so the outer atoms' moves are unsure."]}, "run_times": {"this_property": ["The learned potential PET-OMat, first guess at the structure, which DFT may not use (8 atoms): 10 s on 4 vCPUs (AMD EPYC).", "The learned potential PET-OMat, screening and relaxations of candidate slabs, 3 runs (at most 112 atoms): from 36 s (1 face) to 2.4 min (15 faces) on 16 vCPUs (Intel Xeon), summing to 3.6 min.", "r²SCAN relaxation in a fixed cell, 6 runs (16 atoms, 25 k-points, cell with vacuum): from 33 s (5 steps) to 58 s (9 steps) on 16 vCPUs (AMD EPYC), summing to 4.0 min.", "r²SCAN single point, 9 runs: from 33 s to 45 s (both of those: 16 atoms, 64 k-points, cell with vacuum) on 16 vCPUs (AMD EPYC), summing to 5.9 min.", "Together these used 3.6 vCPU-hours.", "These runs were for 6 cuts of its faces together."]}}